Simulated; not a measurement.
{"formula": "BaMg2RhIn", "space_group": "P4/mmm", "property": "magnetic moments under pressure", "method": {"name": "r²SCAN, from cells of slightly less and more volume with the shape and atoms relaxed, at 0 K", "program": "dft", "known_error": "In our tests of r²SCAN on three strongly magnetic metals, the net moment's fall with pressure was within 12% of the measured one in two of them, but three times too small in YFe₂, and in 29 crystals whose d ln m/d ln V was 1 or more, another meta-GGA found no magnetic order in half, and typically differed by a factor of two in the rest."}, "caution": "The crystal's structure or ground state is in some doubt; see the notes after the results.", "structure": {"cell": {"a": 5.104, "c": 5.181}, "sites": [["Ba", "1a", 0, 0, 0], ["Mg", "2e", 0, 0.5, 0.5], ["Rh", "1d", 0.5, 0.5, 0.5], ["In", "1c", 0.5, 0.5, 0]], "relaxed_in": "r²SCAN", "starting_structure": "a calculated one from the Alexandria database"}, "values": {"log_moment_slope_with_log_volume": -0.27, "hydrostatic_bulk_modulus_GPa": 50.5}, "ground_state": {"method": "r²SCAN", "program": "dft", "energy_above_hull_meV_per_atom": 66, "magnetic_order": "ferromagnetic"}, "notes_on_the_results": {"notes": ["With 2% less and more volume (steps of 0.02 in ln V), and the shape and atoms relaxed, in the same magnetic order, the pressure changes by +1.05 and −0.97 GPa, which is a bulk modulus of 50.5 GPa. Each 1% of volume changes a by 0.37% and c by 0.26%.", "The integral of the spin density's size, which is 0.11 μB per atom, changes by +0.47% when squeezed and by −0.61% when stretched, so d ln m/d ln V is −0.27. The net moment changes by +0.005 and −0.006 μB per formula unit.", "The remaining notes are on the crystal's structure and ground state.", "DFT often gives a metal weak moments that the real one lacks, so this one's may not be real."]}, "run_times": {"this_property": ["r²SCAN relaxation in a fixed cell, 5 runs (5 atoms, 640 k-points, spin-polarised, 1 step): 9 to 14 s each on 16 vCPUs, summing to 58 s."]}}